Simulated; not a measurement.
{"title": "Au dissolved in WSi₂", "series": ["Au in silicides, between the sites", "Au in silicides, on a metal's site", "Au in silicides, on a non-metal's site", "Guests in WSi₂, between the sites", "Guests in WSi₂, on the Si site", "Guests in WSi₂, on the W site"], "method": "Plane-wave PAW DFT in our DFT code, in a neutral periodic cell of the ideal crystal, of fixed size, at 0 K, with no zero-point energy or spin–orbit coupling. The learned potentials PET-MAD-S 1.6 and PET-OMat-S 1.0 proposed starting structures, and give none of the values. r²SCAN relaxed them with quicker settings: a 2×2×2 k-mesh, a smearing of 0.2 eV, coarser grids, larger cores for a host's late metals, and plane waves that fade out around 390 eV. r²SCAN's energies are single points at those structures, on a 5×5×5 mesh (interpolated from a coarser one) with that cutoff at 450 eV and a search for lower electronic and magnetic states, and are extrapolated from a smearing of 0.1 eV to none. PBEsol, RPBE and optB86b-vdW gave single points on the coarse mesh, with spin only where r²SCAN has moments and with those structures stretched to each one's own lattice, and take r²SCAN's correction for the mesh.", "definitions": "A solution energy is that of putting one guest atom in the crystal, and is positive where that costs energy. The guest comes from face-centred cubic Au. A removed host atom goes to a reservoir at either of two limits. Each is where the host meets that pure element (body-centred cubic W; diamond-cubic Si) or, if that comes first, where the other element's vacancies cost nothing. Each method has its own limits, which are named as in r²SCAN. These are outer bounds, which ignore antisites, the host's other compounds and any that the guest would form. A relaxation volume is by how much the defect would swell the crystal at a fixed shape (which the bulk modulus also assumes), from the cell's pressure. The strain energy is roughly what that swelling would take off the solution energy, and hasn't been taken off. A route's highest saddle includes the making of any vacancy, and so is its activation energy in equilibrium, along its easiest direction. Routes and sites that aren't listed aren't compared, and may be lower.", "known_errors": "These solution energies haven't been checked against measurements. Interstitials' barriers in compounds haven't been checked against measurements. In compounds, activation energies were on average 51% off the measured ones, and 9 of 10 were too high. That misses our mark for the values. In tests, a final mesh 1.6 times as dense moved 9 solution energies by 0.03 eV on average (0.9% of their size, and 0.06 eV at most). Cells of twice the size moved 15 solution energies by 0.05 eV on average (1.4% of their size, and 0.19 eV at most). VASP in our DFT code's place moved 9 solution energies by 0.01 eV on average (0.3% of their size, and 0.03 eV at most).", "doubts": ["Some of these results are doubtful; see the notes after them."], "host": {"name": "WSi₂", "structure": "tetragonal MoSi₂ type", "space_group": "I4/mmm (139)", "r²SCAN lattice constants, Å": [3.212, 3.212, 7.804], "r²SCAN bulk modulus, GPa": 234, "supercell": "192 sites, at least 15.03 Å from their images", "formation energy, eV per atom": {"r²SCAN": -0.31, "PBEsol": -0.45, "RPBE": -0.3, "optB86b-vdW": -0.31}, "r²SCAN mean Bader charges, e": {"W": 0.09, "Si": -0.05}, "r²SCAN chemical potentials, in eV from the pure elements'": {"W-rich": {"W": 0.0, "Si": -0.47}, "Si-rich": {"W": -0.93, "Si": 0.0}}}, "sites": {"on the W site": {"solution energy, eV": {"against pure W": {"r²SCAN": 4.18, "PBEsol": 3.73, "RPBE": 3.69, "optB86b-vdW": 3.66}, "W-rich": {"r²SCAN": 4.18, "PBEsol": 3.73, "RPBE": 3.69, "optB86b-vdW": 3.66}, "Si-rich": {"r²SCAN": 3.25, "PBEsol": 2.39, "RPBE": 2.78, "optB86b-vdW": 2.74}}, "agreement": "r²SCAN, PBEsol, RPBE and optB86b-vdW put its value against pure W from 3.66 to 4.18 eV, a spread of 12% of r²SCAN's value.", "in r²SCAN": {"guest's nearest atoms' distances, Å": {"Si": [2.67, 2.67, 2.68, 2.68, 2.69, 2.69, 2.7, 2.7, 2.7, 2.7], "W": [3.22, 3.23, 3.25, 3.27]}, "guest's Bader charge, e": -0.83, "guest's Bader volume, Å³": 18.2, "guest's moment, μB": 0.0, "relaxation volume, Å³": 6.5, "those distances in the perfect crystal, Å": {"Si": [2.61, 2.61, 2.61, 2.61, 2.61, 2.61, 2.61, 2.61, 2.61, 2.61], "W": [3.21, 3.21, 3.21, 3.21]}, "guest's distance from the site, Å": 0.02, "largest move of a host atom, Å": 0.08, "strain energy of the fixed cell, eV": 0.01, "atoms around the guest (x y z from it, Å)": "Si -1.66 -1.64 -1.30; Si -1.66 -1.64 1.30; Si 1.67 -1.64 -1.30; Si 1.67 -1.64 1.30; Si -1.65 1.68 -1.30; Si -1.65 1.68 1.29; Si 1.67 1.68 1.29; Si 1.67 1.68 -1.29; Si 0.01 0.02 2.70; Si 0.01 0.02 -2.70; W 0.01 -3.22 0.00; W -3.23 0.02 0.00; W 3.25 0.02 0.00; W 0.01 3.27 0.00"}}, "on the Si site": {"solution energy, eV": {"against pure Si": {"r²SCAN": 2.7, "PBEsol": 2.55, "RPBE": 2.4, "optB86b-vdW": 2.38}, "W-rich": {"r²SCAN": 2.23, "PBEsol": 1.88, "RPBE": 1.95, "optB86b-vdW": 1.92}, "Si-rich": {"r²SCAN": 2.7, "PBEsol": 2.55, "RPBE": 2.4, "optB86b-vdW": 2.38}}, "agreement": "r²SCAN, PBEsol, RPBE and optB86b-vdW put its value against pure Si from 2.38 to 2.70 eV, a spread of 12% of r²SCAN's value.", "in r²SCAN": {"guest's nearest atoms' distances, Å": {"Si": [2.57, 2.57, 2.57, 2.57, 2.58, 3.19, 3.19, 3.19, 3.19], "W": [2.69, 2.76, 2.76, 2.76, 2.76]}, "guest's Bader charge, e": -1.0, "guest's Bader volume, Å³": 17.0, "guest's moment, μB": 0.0, "relaxation volume, Å³": 7.7, "those distances in the perfect crystal, Å": {"Si": [2.58, 2.63, 2.63, 2.63, 2.63, 3.21, 3.21, 3.21, 3.21], "W": [2.61, 2.61, 2.61, 2.61, 2.61]}, "guest's distance from the site, Å": 0.06, "largest move of a host atom, Å": 0.14, "strain energy of the fixed cell, eV": 0.02, "atoms around the guest (x y z from it, Å)": "Si 1.59 -1.59 -1.26; Si -1.59 1.59 -1.26; Si 1.59 1.59 -1.26; Si -1.59 -1.59 -1.26; Si 0.00 0.00 2.58; W 0.00 0.00 -2.69; W 1.68 1.68 1.39; W 1.68 -1.68 1.39; W -1.68 -1.68 1.39; W -1.68 1.68 1.39; Si -3.19 0.00 0.07; Si 0.00 -3.19 0.07; Si 3.19 0.00 0.07; Si 0.00 3.19 0.07"}}, "added, as an interstitial": {"solution energy, eV": {"r²SCAN": 6.55, "PBEsol": 6.28, "RPBE": 6.16, "optB86b-vdW": 6.06}, "agreement": "r²SCAN, PBEsol, RPBE and optB86b-vdW put it from 6.06 to 6.55 eV, a spread of 7% of r²SCAN's value.", "in r²SCAN": {"form": "The guest lies off the sites, 1.74 Å from the nearest.", "guest's nearest atoms' distances, Å": {"Si": [2.23, 2.23, 2.23, 2.23], "W": [2.67, 2.67, 2.67, 2.67]}, "guest's Bader charge, e": -2.64, "guest's Bader volume, Å³": 20.5, "guest's moment, μB": 0.0, "relaxation volume, Å³": 28.9, "atoms around the guest (x y z from it, Å)": "Si -2.13 0.00 0.66; Si 2.13 0.00 0.66; Si 0.00 -2.13 -0.65; Si 0.00 2.13 -0.65; W -1.73 0.00 -2.03; W 1.73 0.00 -2.03; W 0.00 -1.73 2.04; W 0.00 1.73 2.04", "strain energy of the fixed cell, eV": 0.24}}}, "compared": {"W-rich": {"lowest of these sites": {"r²SCAN": "Si site", "PBEsol": "Si site", "RPBE": "Si site", "optB86b-vdW": "Si site"}, "each route's highest saddle over the guest on its lowest site, eV": {"as an interstitial": {"r²SCAN": 5.89, "PBEsol": 5.94, "RPBE": 5.68, "optB86b-vdW": 5.65}, "by W vacancies": {"r²SCAN": 11.68, "PBEsol": 11.34, "RPBE": 10.56, "optB86b-vdW": 10.7}, "by Si vacancies": {"PBEsol": 2.46, "RPBE": 2.13, "optB86b-vdW": 2.26}}, "lowest of these routes": {"r²SCAN": "by Si vacancies", "PBEsol": "by Si vacancies", "RPBE": "by Si vacancies", "optB86b-vdW": "by Si vacancies"}}, "Si-rich": {"lowest of these sites": {"r²SCAN": "Si site", "PBEsol": "W site", "RPBE": "Si site", "optB86b-vdW": "Si site"}, "each route's highest saddle over the guest on its lowest site, eV": {"as an interstitial": {"r²SCAN": 5.42, "PBEsol": 5.44, "RPBE": 5.22, "optB86b-vdW": 5.19}, "by W vacancies": {"r²SCAN": 9.34, "PBEsol": 8.16, "RPBE": 8.28, "optB86b-vdW": 8.4}, "by Si vacancies": {"r²SCAN": 2.99, "PBEsol": 3.3, "RPBE": 2.58, "optB86b-vdW": 2.72}}, "lowest of these routes": {"r²SCAN": "by Si vacancies", "PBEsol": "by Si vacancies", "RPBE": "by Si vacancies", "optB86b-vdW": "by Si vacancies"}}}, "notes_on_the_results": {"doubts": ["In r²SCAN the guest and a vacancy on the Si sites still repel by 0.46 eV when 4.54 Å apart. If that comes from the cell's size, that site's solution, binding and activation energies are off by up to as much.", "The route as an interstitial has doubts, which its own record lists.", "The route by W vacancies has doubts, which its own record lists.", "The route by Si vacancies has doubts, which its own record lists."]}, "run_times": ["r²SCAN relaxation of the perfect supercell, in our DFT code (192 atoms): 130 s on 16 vCPUs (AMD EPYC).", "r²SCAN single points at the full cutoff, on the fine mesh with a search for lower electronic states, and on the coarse mesh, in our DFT code, 8 runs (192 to 193 atoms): 611 to 1,472 s each on 32 vCPUs (AMD EPYC, Intel Xeon).", "single points in PBEsol, RPBE, optB86b-vdW, in our DFT code, 4 runs (192 to 193 atoms): 273 to 1,997 s each on 8 vCPUs (AMD EPYC).", "relaxations of a reference crystal or molecule in each functional, in our DFT code, 8 runs (1 to 8 atoms): 5 to 49 s each on 8 vCPUs (AMD EPYC, Intel Xeon).", "a search for single sites' forms with the learned potential PET-OMat-S 1.0, which only proposes structures, 2 runs (192 atoms): 109 to 150 s each on 4 vCPUs (AMD EPYC).", "r²SCAN relaxations of one site, in our DFT code, 2 runs (192 atoms): 212 to 223 s each on 8 vCPUs (AMD EPYC).", "a search for forms and paths with the learned potential PET-OMat-S 1.0, which only proposes structures (193 atoms): 1,175 s on 8 vCPUs (AMD EPYC).", "a stretch of the search for the lowest path, which is many r²SCAN relaxations and elastic bands, in our DFT code, 3 runs (193 atoms): 1,750 to 3,297 s each on 16 vCPUs (AMD EPYC, Intel Xeon)."]}